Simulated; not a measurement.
{"formula": "MgGaAlSe4", "space_group": "I-4", "property": "lattice thermal conductivity", "of": {"temperature_K": 300}, "method": {"name": "the phonons' Boltzmann equation with three-phonon, four-phonon and isotope scattering, and wave-like tunnelling between branches, on forces from r²SCAN+rVV10", "program": "The DFT code, phono3py 4.13 and FourPhonon 1.3, with our own scripts for the force constants", "known_error": "In our test of r²SCAN near 300 K on 44 crystals that are bonded in three dimensions, it lay typically 13% above single crystals' measured values and 50% above polycrystals', and one in ten was off by a factor of 2."}, "notes": ["Ga and Al are ordered here on sites with like surroundings, over which a real sample may mix them at random. The conductivity is the ordered model's. Scattering by disorder is left out, so the disordered alloy's may be several times lower, above all where it mixes unlike masses.", "The conductivity is a mean over directions, for the perfect lattice as it is at 0 K, whether or not that survives to this temperature.", "The force constants were fitted to the forces in 206 randomly displaced supercells, with Born charges found by perturbation theory with r²SCAN.", "The strongest bonds set the cubic forces' share, which says little of a loosely held atom.", "The carriers' medians are weighted by the heat that each mode carries, and that of the free path needn't be the product of the other two. These medians follow whichever modes still carry the heat, so more scattering can raise them.", "Branches are counted from the lowest at each wavevector.", "The phonons' mesh has 1,694 wavevectors, and a listed mode's share of the heat is that of all its equivalent wavevectors together. The modes nearest Γ also stand for the longer waves that the mesh misses, so their shares, and those of the lowest frequencies, depend on the mesh.", "Tunnelling between branches is in the conductivity, and is left out of the shares of the heat and of the medians.", "The grains' walls are taken to scatter every phonon. The values by axis within one grain include tunnelling.", "Wavevectors q are in the reciprocal axes of the conventional cell.", "The remaining notes are on the crystal's structure and ground state.", "The gap in r²SCAN+rVV10 is typically 20 to 30% too narrow, by our tests."], "structure": {"cell": {"a": 5.729, "c": 10.701}, "sites": [["Mg", "2a", 0, 0, 0], ["Ga", "2b", 0, 0, 0.5], ["Al", "2c", 0, 0.5, 0.25], ["Se", "8g", 0.2335, 0.2419, 0.636]], "relaxed_in": "r²SCAN+rVV10", "starting_structure": "a calculated one, made by putting other elements into a structure from the Materials Project or the Crystallography Open Database and relaxing it with the learned potential PET-OMat"}, "values": {"conductivity_W_per_m_K": 7.6, "conductivity_by_axis_W_per_m_K": {"a": 6.7, "b": 6.7, "c": 9.3}, "isotopically_pure_conductivity_W_per_m_K": 7.8, "conductivity_in_100_nm_grains_W_per_m_K": 4.0, "conductivity_by_axis_within_one_100_nm_grain_W_per_m_K": {"a": 3.6, "b": 3.6, "c": 5.0}, "frequency_below_which_heat_is_carried_in_100_nm_grains_cm-1": {"50%": 52, "90%": 105}, "percent_of_heat_by_the_lowest_three_branches_in_100_nm_grains": 72, "lattice_thermal_diffusivity_mm2_per_s": 5.0, "isochoric_heat_capacity_MJ_per_m3_K": 1.52, "heat_carriers": {"median_free_path_nm": 89, "median_speed_km_per_s": 2.2, "median_lifetime_ps": 35, "percent_of_heat_capacity_that_carries_half_the_heat": 1.4}, "frequency_below_which_heat_is_carried_cm-1": {"50%": 41, "90%": 94}, "percent_of_heat_by_frequency_cm-1": {"0 to 20": 19, "20 to 40": 30, "40 to 60": 27, "60 to 80": 10, "80 to 100": 7, "100 to 120": 5, "over 120": 3}, "percent_of_heat_by_branch": {"1": 33, "2": 28, "3": 23, "4": 2, "5": 2, "6": 3, "7 to 21": 9}, "modes_that_carry_the_most_heat": [{"branch": 3, "at": "q = (1/11, 0, 1/7)", "equivalent_wavevectors": 8, "frequency_cm-1": 30, "speed_km_per_s": 4.2, "lifetime_ps": 70, "percent_of_heat": 2.8}, {"branch": 3, "at": "q = (1/11, 0, 0)", "equivalent_wavevectors": 4, "frequency_cm-1": 20, "speed_km_per_s": 3.6, "lifetime_ps": 130, "percent_of_heat": 2.6}, {"branch": 1, "at": "q = (1/11, 0, 0)", "equivalent_wavevectors": 4, "frequency_cm-1": 12, "speed_km_per_s": 2.4, "lifetime_ps": 290, "percent_of_heat": 2.4}, {"branch": 2, "at": "q = (1/11, 0, 1/7)", "equivalent_wavevectors": 8, "frequency_cm-1": 19, "speed_km_per_s": 2.8, "lifetime_ps": 130, "percent_of_heat": 2.3}, {"branch": 2, "at": "q = (1/11, 0, 0)", "equivalent_wavevectors": 4, "frequency_cm-1": 15, "speed_km_per_s": 2.7, "lifetime_ps": 160, "percent_of_heat": 1.8}, {"branch": 1, "at": "q = (1/11, 1/11, 1/7)", "equivalent_wavevectors": 8, "frequency_cm-1": 17, "speed_km_per_s": 2.4, "lifetime_ps": 140, "percent_of_heat": 1.7}, {"branch": 1, "at": "q = (1/11, 0, 1/7)", "equivalent_wavevectors": 8, "frequency_cm-1": 11, "speed_km_per_s": 1.8, "lifetime_ps": 220, "percent_of_heat": 1.7}, {"branch": 3, "at": "q = (0, 0, 1/7)", "equivalent_wavevectors": 2, "frequency_cm-1": 17, "speed_km_per_s": 3.7, "lifetime_ps": 200, "percent_of_heat": 1.6}], "heat_capacity_weighted_anharmonic_linewidth_percent_of_frequency": 0.84, "cubic_forces_at_classical_thermal_displacements_percent_of_harmonic": 18, "four_phonon_percent_of_heat_carrying_phonons_scattering": 7, "tunnelling_percent_of_conductivity": 1}, "ground_state": {"method": "r²SCAN+rVV10", "program": "dft", "energy_above_hull_meV_per_atom": 1, "magnetic_order": "none"}, "notes_on_the_results": {"notes": ["The conductivity would be 8% higher without four-phonon scattering, and 2% lower in the relaxation-time approximation.", "Our own correction for the longest sound waves, which phono3py's mesh samples poorly, gives 9% of the conductivity.", "By the fitted force constants, the lowest optical mode at Γ is 83 cm⁻¹, with 82% of its kinetic energy on Se; and the lowest mode of the waves that double the cell, at q = (1/2, 0, 1/2), is 47 cm⁻¹, with 70% of its kinetic energy on Se and 18% on Ga. A mode can be low because its atoms are heavy, so these shares needn't show which atom is held most loosely.", "A separate calculation of its harmonic spectrum, by frozen waves, found no imaginary mode at its own wavevectors."]}, "run_times": {"this_property": ["Drawing of randomly displaced supercells: 1 s on 4 vCPUs (AMD EPYC).", "r²SCAN+rVV10 single point, 140 runs: from 6 s (28 atoms, 12 k-points) to 15 s (35 atoms, 12 k-points) on 16 vCPUs, summing to 24 min.", "r²SCAN+rVV10 single point, 70 runs: from 12 s (21 atoms, 9 k-points) to 27 s (28 atoms, 9 k-points) on 4 vCPUs (AMD EPYC), summing to 22 min.", "r²SCAN DFPT permittivity and Born charges with their ground state (7 atoms, 5×5×5 k-mesh, further k-points of its own for the field's response): 15 s on 16 vCPUs (AMD EPYC).", "phono3py and FourPhonon, phonon Boltzmann transport with three-phonon scattering and randomly sampled four-phonon processes, after a fit of force constants to given forces (7 atoms, 1,694 three-phonon q-points): 6.3 min on 16 vCPUs (AMD EPYC).", "Together these used 9.5 vCPU-hours."]}}